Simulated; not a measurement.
{"conductor": "RuAl (CsCl type)", "boundary": "Σ9 (221)[1-10] symmetric tilt boundary", "disorientation_deg": 38.9, "guest": "P in place of Al", "series": ["The resistance that guests add to the Σ9 (221)[1-10] symmetric tilt boundary of RuAl (CsCl type)", "The resistance that P adds to conductors' grain boundaries"], "method": "Landauer transmission at zero bias between two semi-infinite perfect crystals, from plane-wave PAW DFT in our DFT code, in r²SCAN, PBEsol and LAK (the meta-GGA of Lebeda, Aschebrock and Kümmel), all on one structure. The junction's potential comes from a slab of 97 atoms, with about 15 Å or more of each crystal, k-points that span 38 Å or more, a Gaussian smearing of 0.1 eV and no search for lower electronic states. Each crystal's potential comes from a bulk run of its own. The plane waves fade out smoothly around 450 eV in r²SCAN, 360 eV in PBEsol and 570 eV in LAK. The conductance per area, G, is averaged over the electrons' energies at 300 K, with the atoms at rest, and is summed over 738 inequivalent k-points in r²SCAN, which the program refined. With G₁ and G₂ the perfect crystals' ballistic conductances, the specific resistance is 1/G − (1/G₁ + 1/G₂)/2, a formula that takes the arriving electrons' directions to be randomised. 1 fΩ m² is 10⁻¹⁵ Ω m². Those sizes and methods are of the cell with 3.75 guests per nm². The clean boundary has the same cutoffs, in its own repeat.", "structure_found_by": "The clean boundary is flat, ordered and at 0 K. 1,009 trials on interatomic potentials, ranked by the learned potential PET-MAD, proposed its forms, at the crystal's own composition. r²SCAN relaxed the best in a periodic bicrystal, whose boundaries are about 12 Å apart, and this is the lowest that ended soundly, or the simplest that ties with it. It was then set between two perfect crystals at r²SCAN's lattice, which were held at the offset of that bicrystal's grains, and r²SCAN relaxed the 19 Å between them again, in a slab with about 7 Å or more of each. At 1.25 guests per nm², a learned potential proposed the guest's sites, r²SCAN relaxed 4 of them, and the lowest sound one was taken. Each denser cell starts from that site in a smaller repeat, with no new search, so it needn't be the lowest form at its coverage, and whether it would form wasn't calculated. Every cell was relaxed as a bicrystal with guests at one of its two boundaries, whose grains could part and slide, and then between perfect crystals as the clean one was. The guests are an ordered array, and not a random one. The dilute guest had no moment over 0.1 μB, so no cell has spin.", "tests": "On 15 ordered grain boundaries in 11 conductors, 25 Å of each crystal in the slab changed the resistance by at most 0.5%. Relaxing a region about 10 Å thicker around each of those boundaries changed its resistance by at most 2%. As a second code, SIESTA with TBtrans repeated 200 of our smaller ordered boundaries in PBEsol, on the same structures and by the same formula. Of those, 95 had a guest, and 183 were drawn at random. It gave no result on 2 more. Our DFT code's whole resistance differed from SIESTA's by a median 1.3%, and by at most 20%. In seven null tests, in which the guest was the host's own atom in a shaken supercell, the resistance came within 1.5% of the clean boundary's, and our margin for a real change is twice that. Without the refined run, what the guests add in the main method moved by a median 0.2% of the clean boundary's resistance, and by at most 3%, in 51 cells of 19 cases. A null test at copper's coherent twin was then 3.6% off, so without that run the margin is 7% at a boundary that reflects under a tenth.", "lab_check": "We found no usable measurement of what a known amount of an impurity adds to a boundary's resistance. On elemental metals' clean boundaries this method missed its lab check, as in earlier studies, since real polycrystals resisted up to several times as much.", "the_dilute_site": {"about": "In r²SCAN, PBEsol and RPBE, on r²SCAN's structures, scaled to each method's lattice, at a fixed length and at 0 K. A negative energy favours the boundary over the guest's lowest such site in the bulk. In 20 tests, twice the area moved such an energy by about 0.04 eV on average (3 to 6% of the mean size), and by 0.2 eV at most. The lab check above isn't of these energies.", "sort": "in place of Al", "distance_from_the_boundary's_plane_A": 0.0, "segregation_energy_eV": {"r²SCAN": -0.63, "PBEsol": -0.59, "RPBE": -0.62}}, "by_coverage": [{"guests_per_nm2": 1.25, "guests'_spacing_along_their_rows_and_between_those_A": [8.9, 8.9], "doubts": ["Some of these results are doubtful; see the notes after them."], "results": {"r²SCAN": {"specific_resistance_fOhm_m2": 0.843, "conductance_per_fOhm_m2": 0.6375, "perfect_crystal's_ballistic_conductance_per_fOhm_m2": 1.38, "percent_of_channels_reflected": 53.7, "program's_estimate_of_the_k_sum's_error_in_the_conductance_percent": 0.8}, "PBEsol": {"specific_resistance_fOhm_m2": 0.815, "conductance_per_fOhm_m2": 0.649, "perfect_crystal's_ballistic_conductance_per_fOhm_m2": 1.38, "percent_of_channels_reflected": 52.9, "program's_estimate_of_the_k_sum's_error_in_the_conductance_percent": 0.8}, "LAK": {"specific_resistance_fOhm_m2": 0.887, "conductance_per_fOhm_m2": 0.6199, "perfect_crystal's_ballistic_conductance_per_fOhm_m2": 1.38, "percent_of_channels_reflected": 55.0, "program's_estimate_of_the_k_sum's_error_in_the_conductance_percent": 0.8}}, "clean_boundary's_specific_resistance_fOhm_m2": {"r²SCAN": 0.85, "PBEsol": 0.819, "LAK": 0.901}, "added_resistance_fOhm_m2": {"r²SCAN": -0.007, "PBEsol": -0.004, "LAK": -0.014}, "added_as_percent_of_the_clean": {"r²SCAN": -1, "PBEsol": 0, "LAK": -2}, "agreement": "The change is within our margin of 3% in every method.", "in_r²SCAN": {"guest's_neighbours_within_1.25_times_its_shortest_bonds_A": {"Ru": [2.22, 2.22, 2.39, 2.39, 2.52, 2.52]}, "widening_over_the_clean_boundary_A": -0.01, "grains'_slide_from_the_start_A": 0.0, "largest_change_in_a_distance_under_3.5_A_from_the_start_A": 0.01, "guest's_Bader_charge_e": -0.44}, "notes_on_the_results": {"doubts": ["In r²SCAN and PBEsol and LAK this cell or the clean one lacks the second, refined self-consistent run, so their difference is less sure."]}}, {"guests_per_nm2": 3.75, "guests'_spacing_along_their_rows_and_between_those_A": [4.2, 6.3], "doubts": ["Some of these results are doubtful; see the notes after them."], "results": {"r²SCAN": {"specific_resistance_fOhm_m2": 1.04, "conductance_per_fOhm_m2": 0.5679, "perfect_crystal's_ballistic_conductance_per_fOhm_m2": 1.38, "percent_of_channels_reflected": 58.8, "program's_estimate_of_the_k_sum's_error_in_the_conductance_percent": 0.8}, "PBEsol": {"specific_resistance_fOhm_m2": 0.996, "conductance_per_fOhm_m2": 0.5807, "perfect_crystal's_ballistic_conductance_per_fOhm_m2": 1.38, "percent_of_channels_reflected": 57.9, "program's_estimate_of_the_k_sum's_error_in_the_conductance_percent": 0.7}, "LAK": {"specific_resistance_fOhm_m2": 1.08, "conductance_per_fOhm_m2": 0.5541, "perfect_crystal's_ballistic_conductance_per_fOhm_m2": 1.38, "percent_of_channels_reflected": 59.8, "program's_estimate_of_the_k_sum's_error_in_the_conductance_percent": 0.7}}, "clean_boundary's_specific_resistance_fOhm_m2": {"r²SCAN": 0.85, "PBEsol": 0.819, "LAK": 0.901}, "added_resistance_fOhm_m2": {"r²SCAN": 0.185, "PBEsol": 0.177, "LAK": 0.178}, "added_as_percent_of_the_clean": {"r²SCAN": 22, "PBEsol": 22, "LAK": 20}, "agreement": "All 3 methods with a value have it raise the resistance, by 20% to 22%.", "in_r²SCAN": {"guest's_neighbours_within_1.25_times_its_shortest_bonds_A": {"Ru": [2.21, 2.21, 2.39, 2.39, 2.57, 2.59], "Al": [2.74, 2.75]}, "widening_over_the_clean_boundary_A": -0.05, "grains'_slide_from_the_start_A": 0.0, "largest_change_in_a_distance_under_3.5_A_from_the_start_A": 0.11, "guest's_Bader_charge_e": -0.44}, "notes_on_the_results": {"doubts": ["In r²SCAN and PBEsol and LAK this cell or the clean one lacks the second, refined self-consistent run, so their difference is less sure."]}}], "the_boundary": {"about": "In r²SCAN, for the clean boundary in the periodic bicrystal. A bond joins unlike atoms within 3.23 Å. An atom is disturbed if its neighbours lie, as a root mean square, over a tenth of the shortest bond from their places in either grain.", "lattice_constants_A": [2.983, 2.983, 2.983], "energy_J_m2": 1.582, "excess_volume_A3_per_A2": 0.28, "repeat's_area_A2": 26.7, "the_boundary's_plane_is": "a mirror", "disturbed_atoms_per_nm2": 41.2, "net_bonds_missing_per_nm2": 7.5, "shortest_distances_A": {"bicrystal": {"Al–Al": 2.75, "Al–Ru": 2.34, "Ru–Ru": 2.53}, "bulk": {"Al–Al": 2.98, "Al–Ru": 2.58, "Ru–Ru": 2.98}}}, "structure_at_3.75_guests_per_nm2": {"guest's_place_among_the_atoms_between_counted_from_0": 18, "repeat_in_the_plane_A": [[4.2186, 0.0, 0.0], [2.1093, 6.328, 0.0]], "lower_crystal": {"fills_the_heights_below_A": 2.874, "vectors_A": [[4.2186, 0.0, 0.0], [-2.1093, 6.328, 0.0], [0.0, -2.8124, 0.9943]], "atoms_A": [["Ru", 2.109, 0.005, 6.106], ["Al", 2.109, -0.698, 8.592]]}, "atoms_between_A": [["Ru", 4.218, 2.116, 3.119], ["Al", 2.109, 0.711, 3.614], ["Ru", 2.109, 5.629, 4.124], ["Al", 4.218, 4.219, 4.625], ["Ru", 2.109, 2.826, 5.108], ["Al", 4.218, 1.423, 5.605], ["Ru", 2.109, 0.008, 6.084], ["Al", 2.109, 4.91, 6.647], ["Ru", 4.219, 3.519, 7.114], ["Al", 2.109, 2.131, 7.581], ["Ru", 4.218, 0.711, 8.078], ["Al", 4.219, 5.662, 8.512], ["Ru", 2.11, 4.194, 9.223], ["Al", 4.219, 2.722, 9.573], ["Ru", 2.109, 1.405, 10.15], ["Al", 0.002, 0.009, 10.503], ["Ru", 4.22, 4.848, 10.94], ["Ru", 4.216, 2.045, 12.185], ["P", 2.123, 0.558, 12.186], ["Al", 2.11, 3.551, 12.183], ["Ru", 4.221, 4.847, 13.432], ["Al", 0.002, 0.009, 13.868], ["Ru", 2.109, 1.406, 14.222], ["Al", 4.219, 2.721, 14.798], ["Ru", 2.111, 4.194, 15.147], ["Al", 4.22, 5.663, 15.858], ["Ru", 4.219, 0.712, 16.294], ["Al", 2.11, 2.132, 16.791], ["Ru", 4.219, 3.52, 17.257], ["Al", 2.11, 4.911, 17.724], ["Ru", 2.11, 0.009, 18.287], ["Al", 4.219, 1.424, 18.766], ["Ru", 2.11, 2.828, 19.263], ["Al", 4.219, 4.221, 19.746], ["Ru", 2.11, 5.63, 20.247], ["Al", 2.11, 0.712, 20.757], ["Ru", 4.219, 2.118, 21.252]], "upper_crystal": {"fills_the_heights_above_A": 21.497, "vectors_A": [[-4.2186, 0.0, 0.0], [2.1093, -6.328, 0.0], [0.0, 2.8124, 0.9943]], "atoms_A": [["Ru", 2.109, 0.007, 18.265], ["Al", 2.109, 0.71, 20.751]]}}, "run_times": ["r²SCAN relaxation between two leads, in our DFT code (65 atoms): 10 s on one H200.", "r²SCAN relaxation of a bicrystal and its third vector, in our DFT code, 2 runs (144 atoms): 50 to 108 s each on 32 vCPUs (AMD EPYC 9755).", "r²SCAN relaxation between two leads, in our DFT code (195 atoms): 374 s on 32 vCPUs (AMD EPYC 9755).", "r²SCAN transmission in our DFT code (291 atoms): 367 s on one H100.", "PBEsol transmission in our DFT code (291 atoms): 377 s on one H100.", "LAK transmission in our DFT code (291 atoms): 420 s on one H100.", "r²SCAN transmission in our DFT code, 2 runs (97 atoms): 387 to 1,625 s each on 32 vCPUs (Intel Xeon).", "PBEsol transmission in our DFT code, 2 runs (97 atoms): 504 to 1,584 s each on 32 vCPUs (AMD EPYC 9755, Intel Xeon).", "LAK transmission in our DFT code, 2 runs (97 atoms): 640 to 1,360 s each on 32 vCPUs (AMD EPYC 9755, Intel Xeon).", "r²SCAN relaxation of a bicrystal and its third vector, in our DFT code, 2 runs (48 atoms): 22 to 64 s each on 16 vCPUs (AMD EPYC 9755, Intel Xeon 6975P-C).", "r²SCAN relaxation between two leads, in our DFT code (65 atoms): 10 s on one H100."]}